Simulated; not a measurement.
{"formula": "La2NiPdZn4", "space_group": "Amm2", "property": "orbital make-up of the electronic states", "method": {"name": "r²SCAN, with Löwdin's projections of the states", "program": "our DFT code", "known_error": "In our tests on 61 crystals, our DFT code and VASP agreed within 0.05 eV on a centre and 1 point on a share nine times in ten, but another choice of orbitals often changes a share by 10 to 60% of itself, and typically moves a centre by 0.1 eV, or by 0.3 for an early metal's d and 0.7 for a metal's p."}, "notes": ["Our DFT code projects the states on free atoms' orbitals, made orthogonal by Löwdin's method, and our own script averages over energy, so counts and shares are approximate.", "A shell's centre is the mean energy of the middle 80% of its filled states, over all its element's atoms, and its marks are the means around their 10% and 90% points. Its count includes its share of the bonds, so a formally empty shell has one too.", "In our tests against measurement (in arXiv:1505.05245 and arXiv:2007.11150), r²SCAN put the d states of Zn and Cd 1.6 to 3.2 eV too high.", "Energies are from the Fermi level, and states are counted down to −12 eV, or −17 for La 5d and Zn 3d. A shell may have gaps between its marks, so its centre is a mean and needn't be a level. Weight in a distant band can pull a mark far out, and the centre too.", "Densities of states are of both spins, and are converged to about 5%, except beside narrow peaks and in dips. Those at the Fermi level are averaged over about 0.1 eV, so beside a steep edge they take in its tail.", "The rest of the states lies in shells that aren't named, such as most elements' outer s, or in no orbital, as between the atoms. Most metals' empty p shells aren't projected on, so their neighbours' counts and shares take in part of that weight.", "The d shell of La is wide enough to take in part of the neighbours' states, so its weight in the filled states and at the Fermi level can be too high.", "The f shell of La is empty in the free atom, so its count is mixed in from other states, and its weight in the filled states and at the Fermi level depends much on the projection."], "structure": {"cell": {"a": 7.471, "b": 4.175, "c": 9.885}, "sites": [["La", "2a", 0, 0, 0], ["La", "2b", 0.5, 0, 0.1182], ["Ni", "2a", 0, 0, 0.2688], ["Pd", "2b", 0.5, 0, 0.84], ["Zn", "4c", 0.1849, 0, 0.7142], ["Zn", "4c", 0.2934, 0, 0.3973]], "relaxed_in": "r²SCAN", "starting_structure": "a calculated one from the Open Quantum Materials Database"}, "values": {"filled_shells": {"La 5d": {"electrons_per_atom": 2.7, "centre_eV": -2.4, "lower_mark_eV": -5.7, "upper_mark_eV": -0.3}, "La 4f": {"electrons_per_atom": 0.2, "centre_eV": -1.63, "lower_mark_eV": -4.5, "upper_mark_eV": -0.2}, "Ni 3d": {"electrons_per_atom": 9.0, "centre_eV": -1.82, "lower_mark_eV": -2.7, "upper_mark_eV": -1.0}, "Pd 4d": {"electrons_per_atom": 9.3, "centre_eV": -3.64, "lower_mark_eV": -5.0, "upper_mark_eV": -2.5}, "Zn 3d": {"electrons_per_atom": 10.0, "centre_eV": -7.28, "lower_mark_eV": -7.5, "upper_mark_eV": -7.0}}, "states_at_the_fermi_level_per_eV_per_atom": 0.44, "mean_states_per_eV_per_atom_in_ranges_from_the_fermi_level": {"−1.5 to 0 eV": 0.6, "−0.3 to 0 eV": 0.5, "0 to 0.3 eV": 0.39, "0 to 1.5 eV": 0.5}, "shares_at_the_fermi_level_percent": {"La 5d": 41, "Ni 3d": 10, "La 4f": 6, "Pd 4d": 3, "Zn 3d": 1, "the rest": 39}, "states_at_the_fermi_level_per_eV_per_atom_of_its_element": {"La 5d": 0.72, "La 4f": 0.1, "Ni 3d": 0.35, "Pd 4d": 0.11, "Zn 3d": 0.008}}, "ground_state": {"method": "r²SCAN", "program": "our DFT code", "energy_above_hull_meV_per_atom": 6, "magnetic_order": "none"}, "notes_on_the_results": {"notes": ["Within 1.5 eV of the Fermi level the density of states, per eV and atom and averaged over about 0.1 eV, is highest (1.12) at the lower end of that range. Within 1.5 eV of the Fermi level it is lowest (0.32) at +1.45 eV."]}, "run_times": {"this_property": ["Our DFT code, r²SCAN single point with density of states (8 atoms, 405 k-points, 2,601-point k-mesh for the density of states): 52 s on 16 vCPUs (AMD EPYC)."]}}